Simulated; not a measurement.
{"formula": "Cu2MnO4", "space_group": "Fdd2", "property": "electric field gradients and quadrupole couplings", "method": {"name": "r²SCAN+U (U = 3 eV on Cu and 1.7 eV on Mn)", "program": "dft", "known_error": "In our tests on 74 crystals, none a known magnet or with a U, 83 quadrupole couplings lay typically 10% from the measured ones, but small ones can be far off, and in four salts with nearly degenerate d orbitals Fe's Mössbauer splittings were mostly 1.6 to 3 times too large."}, "notes": ["The gradients are for atoms at rest. Vzz is the tensor's principal value of largest size. A coupling is the size of eQVzz/h, for the isotope's tabulated quadrupole moment Q (Stone, IAEA, INDC(NDS)-0833, 2021). A site's number counts its element's sites in the structure's order.", "The gradients are those of the magnetic state, whose order, uneven filling of the orbitals or slight distortion can give a site a gradient or an asymmetry that the structure's symmetry forbids. Where it makes a site's atoms differ, the largest is given. An NQR line leaves out the hyperfine field of that order, which would split it.", "The remaining notes are on the crystal's structure and ground state.", "In our tests on ten oxides and oxychlorides of divalent Cu, the gap in r²SCAN with a U missed measured ones by 0.4 eV on average, and was from 1.0 too narrow to 0.4 too wide.", "r²SCAN+U can choose the wrong magnetic order, or give one to a crystal that really has none.", "Where Cu is beyond divalent, the gap and the moments can be false: r²SCAN with a U gave both to LaCuO₃, whose films are paramagnetic metals (Wang et al., arXiv:2504.07369, 2025).", "With a U, an order of the d orbitals can distort a crystal far more than it really does."], "caution": "Some of these results are doubtful; see the notes after them.", "values": {"sites": {"Cu1": {"Vzz_1e21_V_per_m2": -7.01, "asymmetry": 0.28, "Vzz_axis": "along c", "isotope": "63Cu", "quadrupole_coupling_size_MHz": 37.3, "highest_NQR_line_MHz": 18.9}, "Cu2": {"Vzz_1e21_V_per_m2": -11.4, "asymmetry": 0.01, "Vzz_axis": "along c", "isotope": "63Cu", "quadrupole_coupling_size_MHz": 60.5, "highest_NQR_line_MHz": 30.2}, "Mn": {"Vzz_1e21_V_per_m2": 8.35, "asymmetry": 0.02, "isotope": "55Mn", "quadrupole_coupling_size_MHz": 66.7, "highest_NQR_line_MHz": 20.0}, "O1": {"Vzz_1e21_V_per_m2": -8.04, "asymmetry": 0.95, "isotope": "17O", "quadrupole_coupling_size_MHz": 4.98, "highest_NQR_line_MHz": 1.33}, "O2": {"Vzz_1e21_V_per_m2": -8.65, "asymmetry": 0.8, "isotope": "17O", "quadrupole_coupling_size_MHz": 5.35, "highest_NQR_line_MHz": 1.46}}}, "structure": {"cell": {"a": 6.186, "b": 9.068, "c": 11.071}, "sites": [["Cu", "8a", 0, 0, 0], ["Cu", "8a", 0, 0, 0.2487], ["Mn", "8a", 0, 0, 0.6227], ["O", "16b", 0.0428, 0.2113, 0.996], ["O", "16b", 0.0475, 0.3003, 0.7517]], "relaxed_in": "r²SCAN+U (U = 3 eV on Cu and 1.7 eV on Mn)", "starting_structure": "a calculated one from the Open Quantum Materials Database"}, "ground_state": {"method": "r²SCAN+U", "program": "dft", "energy_above_hull_meV_per_atom": 210, "magnetic_order": "antiferromagnetic", "kind_of_order_is_decided_in_this_method": false}, "notes_on_the_results": {"notes": ["By Löwdin's projections, Cu1's d orbitals hold 9.28 electrons, and dxy + dx²−y² − (dxz + dyz)/2 − dz² is −0.60, with z along the axis of Vzz; Cu2's d orbitals hold 9.20 electrons, and dxy + dx²−y² − (dxz + dyz)/2 − dz² is −0.67, with z along the axis of Vzz. These counts move charge from anions to cations, so they compare only between sites with like neighbours, and to about 0.03 electron. A positive imbalance makes Vzz more positive, but uneven p orbitals, which aren't counted, often outweigh it.", "Where the asymmetry is near 1, Vzz's sign and axis say little.", "The remaining notes are on the crystal's structure and ground state.", "The crystal's relaxation began in space group Fddd with 14 atoms in the primitive cell, and didn't keep that symmetry.", "Against the structure on which the magnetic orders were first compared, the lowest one's relaxation shifts atoms by up to 0.07 Å.", "The electrons with a U may settle in several states, and this is the lowest that a search found in this cell."]}, "run_times": {"this_property": ["r²SCAN+U single point with electric field gradients (14 atoms, 256 k-points, spin-polarised): 50 s on 16 vCPUs (AMD EPYC).", "r²SCAN+U single point (14 atoms, 256 k-points, spin-polarised): 59 s on 16 vCPUs (AMD EPYC).", "Together these used 29 vCPU-minutes."]}}